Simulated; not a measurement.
{"formula": "CuI3", "space_group": "P-1", "property": "electric field gradients and quadrupole couplings", "method": {"name": "r²SCAN+rVV10", "program": "dft", "known_error": "In our tests on 74 crystals, none a known magnet or with a U, 83 quadrupole couplings lay typically 10% from the measured ones, but small ones can be far off, and in four salts with nearly degenerate d orbitals Fe's Mössbauer splittings were mostly 1.6 to 3 times too large."}, "notes": ["The gradients are for atoms at rest. Vzz is the tensor's principal value of largest size. A coupling is the size of eQVzz/h, for the isotope's tabulated quadrupole moment Q (Stone, IAEA, INDC(NDS)-0833, 2021). A site's number counts its element's sites in the structure's order.", "Spin–orbit coupling is left out, which can move the gradients at and beside I. In our tests it moved some heavy elements' by next to nothing, and Bi's in Bi₂Se₃ by over half.", "The gradients are those of the magnetic state, whose order, uneven filling of the orbitals or slight distortion can give a site a gradient or an asymmetry that the structure's symmetry forbids. Where it makes a site's atoms differ, the largest is given. An NQR line leaves out the hyperfine field of that order, which would split it.", "The remaining notes are on the crystal's structure and ground state.", "r²SCAN binds monovalent Cu in halides too weakly against divalent Cu and the metal, by 0.3 to 0.5 eV for each Cu atom in our tests against measurement. So it makes the real CuCl, CuBr and CuI unstable, and halides with less Cu too stable.", "Without a U, r²SCAN+rVV10 can turn an insulating oxide or halide with moments into a metal.", "r²SCAN+rVV10 can give a metal moments that are too large, or that the real one lacks, and can choose the wrong order."], "structure": {"cell": {"a": 6.361, "b": 7.027, "c": 6.911, "alpha": 114.63, "beta": 90.49, "gamma": 103.85}, "sites": [["Cu", "2i", 0.0535, 0.3013, 0.1048], ["I", "2i", 0.1922, -0.0235, 0.7691], ["I", "2i", 0.2714, 0.6621, 0.0988], ["I", "2i", 0.288, 0.3377, 0.4388]], "relaxed_in": "r²SCAN+rVV10", "starting_structure": "a calculated one from the Alexandria database"}, "values": {"sites": {"Cu": {"Vzz_1e21_V_per_m2": -8.08, "asymmetry": 0.19, "Vzz_axis": "towards a neighbouring I", "isotope": "63Cu", "quadrupole_coupling_size_MHz": 43.0, "highest_NQR_line_MHz": 21.6}, "I1": {"Vzz_1e21_V_per_m2": 46.8, "asymmetry": 0.22, "isotope": "127I", "quadrupole_coupling_size_MHz": 779, "highest_NQR_line_MHz": 232}, "I2": {"Vzz_1e21_V_per_m2": -50.6, "asymmetry": 0.1, "isotope": "127I", "quadrupole_coupling_size_MHz": 841, "highest_NQR_line_MHz": 252}, "I3": {"Vzz_1e21_V_per_m2": 94.3, "asymmetry": 0.58, "isotope": "127I", "quadrupole_coupling_size_MHz": 1568, "highest_NQR_line_MHz": 445}}}, "ground_state": {"method": "r²SCAN+rVV10", "program": "dft", "energy_above_hull_meV_per_atom": 38, "magnetic_order": "antiferromagnetic"}, "notes_on_the_results": {"notes": ["By Löwdin's projections, Cu's d orbitals hold 9.68 electrons, and dxy + dx²−y² − (dxz + dyz)/2 − dz² is −0.27, with z along the axis of Vzz. These counts move charge from anions to cations, so they compare only between sites with like neighbours, and to about 0.03 electron. A positive imbalance makes Vzz more positive, but uneven p orbitals, which aren't counted, often outweigh it.", "At I1, I2 and I3, a coarser mesh of k-points may change the gradient by up to a quarter, or by 0.04 × 10²¹ V/m² where it is small.", "The remaining notes are on the crystal's structure and ground state.", "Spin–orbit coupling takes the ground state's density of states at the Fermi level from 0.12 to 0.23 per eV per atom."]}, "run_times": {"this_property": ["r²SCAN+rVV10 single point with electric field gradients, 2 runs (16 atoms, spin-polarised): 5.7 min (196 k-points) and 11 min (378 k-points) on 16 vCPUs (Intel Xeon).", "r²SCAN+rVV10 single point (16 atoms, 196 k-points, spin-polarised): 5.8 min on 16 vCPUs (Intel Xeon).", "Together these used 6.1 vCPU-hours."]}}